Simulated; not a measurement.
{"formula": "CdSiP2", "space_group": "I-42d", "property": "sound speeds, the Debye temperature, and rough estimates of the thermal conductivity", "method": {"name": "Christoffel's equation for sound, starting from the crystal as relaxed in LAK", "program": "VASP 6.6.1", "run_in": "LAK", "by_quantity": ["Debye temperature, longitudinal speed of sound, transverse speed of sound: LAK, from the elastic constants"], "in_general": "The elastic constants, from strained cells in the ground state's own method, give the speeds and the Debye temperature. Cahill's model gives the conductivity of a glass, and Slack's formula a rough one for the crystal, with no scattering calculated and the anharmonicity guessed from Poisson's ratio. In our test on 51 measured crystals, with r²SCAN's elastic constants, Slack's was typically off by a factor of 2.6, either way. The ground state's own program gives the stresses. Our own scripts fit the elastic constants to them, and apply the published formulas."}, "values": {"longitudinal_sound_speed_of_a_polycrystal_in_km/s": 6.04, "shear_sound_speed_of_a_polycrystal_in_km/s": 3.39, "Debye_mean_of_the_sound_speeds_in_km/s": 3.74, "highest_sound_speed_in_any_direction_in_km/s": 6.42, "lowest_sound_speed_in_any_direction_in_km/s": 2.66, "acoustic_impedance_of_a_polycrystal_in_MRayl": 23.2, "Debye_temperature_from_the_elastic_constants_in_K": 398, "least_lattice_thermal_conductivity_at_300_K_by_Cahill's_model_in_W/(m_K)": 0.81, "lattice_thermal_conductivity_at_300_K_by_Slack's_formula_in_W/(m_K)": 9.3}, "structure": {"cell": {"a": 5.769, "c": 10.533}, "sites": [["Cd", "4a", 0, 0, 0], ["Si", "4b", 0, 0, 0.5], ["P", "8d", 0.3009, 0.25, 0.125]], "relaxed_in": "LAK", "starting_structure": "a calculated one from the Open Quantum Materials Database"}, "notes_on_the_results": {"notes": ["Sound, from the elastic constants by VASP's LAK: in a polycrystal 6.04 km/s lengthwise and 3.39 in shear, from a bulk modulus of 80.9 GPa, a shear modulus of 44.2 GPa and a density of 3.84 g/cm³. Its acoustic impedance is 23.2 MRayl.", "The three waves' speeds in km/s are 5.77, 3.94 and 3.78 along a; 5.32, 3.94 and 3.94 along c. Over all directions they range from 2.66 to 6.42.", "Debye temperature: 398 K, from a mean speed of 3.74 km/s, which is over the single crystal's directions and weights the slowest waves most.", "Cahill's model gives 0.81 W/(m K) at 300 K for the conductivity that its lattice would have as a glass, which is roughly the least that it could have.", "Slack's formula gives 9.3 W/(m K) at 300 K, for 8 atoms in the primitive cell and a Grüneisen parameter of 1.60, which is only guessed from Poisson's ratio, 0.27. No scattering of phonons was calculated."]}, "run_times": {"this_calculation": ["The learned potential PET-OMat, finite-difference Hessian to precondition DFT's relaxation, 4 runs (8 atoms): 8 s each on 4 vCPUs (AMD EPYC), summing to 32 s.", "VASP, LAK relaxation in a fixed cell for the elastic constants, 4 runs (8 atoms, 5×5×5 k-mesh): from 2.0 min (3 steps) to 3.6 min (4 steps) on 16 vCPUs, summing to 11 min.", "Together these used 3.0 vCPU-hours."]}}